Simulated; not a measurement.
{"formula": "Ag2UBr6", "space_group": "R-3", "property": "refractive index and optical absorption", "method": {"name": "r²SCAN+U by independent particles, moved to HSE06's gap, without excitons, local fields, phonons or spin–orbit coupling", "program": "dft", "known_error": "We have no test on magnets, and in our tests on 54 other crystals with direct gaps over 1.2 eV, it missed the refractive index measured below the gap by 3% on average."}, "notes": ["In a magnet one shift for all transitions is crude, and those within an ion's own shell, which colour many such crystals, are missing. With uranium, spin–orbit coupling could lower the edge by anything from almost nothing to about 1.2 eV, and no value from this spectrum is corrected for that. If p, d or f levels of uranium form a band edge, spin–orbit coupling mixes them, which can brighten a weak or forbidden transition, though not one that parity forbids, and can shrink the spread between polarisations. r²SCAN+U misplaces the f levels of uranium, so the transitions from or to them are unreliable.", "Spin–orbit coupling, which is left out, splits a partly filled f shell, and may change the gap and this spectrum markedly.", "The onsets share the error of HSE06's gap. We have no test on such magnets, and in our tests on four magnetic dioxides of actinides HSE06 missed the measured gap by 0.3 eV on average.", "Coordinates of k are in the reciprocal axes of the conventional cell.", "The remaining notes are on the crystal's structure and ground state.", "The ground state's moments on uranium are the spins alone, without the orbital moments that spin–orbit coupling brings. The real moments on uranium, and their order, may be quite different, or they may vanish.", "In our tests on UO₂, CeO₂ and CeF₃, the gap in r²SCAN+U was about 1 to 3 eV too narrow (against the measured gaps in Chen and Kaltsoyannis, J. Phys. Chem. C 126, 11426, 2022; Lukens et al., Chemical Science, 2023; and Itoh et al., Journal of Luminescence, 2009).", "With spin–orbit coupling a gap in r²SCAN+U is usually too narrow, so it needn't be nearer the real one than the gap without.", "r²SCAN+U can choose the wrong magnetic order, or give one to a crystal that really has none."], "caution": "The crystal's structure or ground state is in some doubt; see the notes after the results.", "values": {"refractive_index_at_long_wavelengths": 1.99, "electronic_permittivity": 3.94, "refractive_index_at_589_nm": 2.06, "refractive_index_at_589_nm_by_polarisation": {"across c": 2.04, "along c": 2.1}, "birefringence_at_long_wavelengths": 0.044, "birefringence_at_589_nm": 0.056, "abbe_number": 14, "onset_of_direct_absorption_at_1_per_μm_eV": 2.86, "onset_above_band_gap_eV": 0.06, "onset_of_direct_absorption_at_10_per_μm_eV": 4.17, "direct_absorption_at_589_nm_per_μm": 0, "efficiency_of_an_ideal_solar_cell_0.5_μm_thick_by_direct_absorption_percent": 5.3}, "structure": {"cell": {"a": 7.057, "c": 19.831}, "sites": [["Ag", "6c", 0, 0, 0.1829], ["U", "3a", 0, 0, 0], ["Br", "18f", 0.0145, 0.3254, 0.0843]], "relaxed_in": "r²SCAN+U (U = 1 eV on uranium)", "starting_structure": "a calculated one from the Alexandria database"}, "ground_state": {"method": "r²SCAN+U", "program": "dft", "energy_above_hull_meV_per_atom": 2, "magnetic_order": "ferromagnetic", "kind_of_order_is_decided_in_this_method": false}, "notes_on_the_results": {"notes": ["Every transition is moved up by 1.31 eV, which makes the least direct gap 2.82 eV, as in HSE06. The band gap in HSE06 is 2.79 eV, and without phonons nothing is absorbed between the two.", "The transition across r²SCAN+U's least direct gap, at a point near k = (0.61, −0.34, 0.43), is forbidden or nearly so: its Kane energy 2|p|²/m is under 0.01 eV. No transition at that point up to 3.0 eV higher has a mean Kane energy of 1 eV.", "Some polarisation reaches 1 per μm at 2.85 eV, and at 3.04 eV all of them do, a spread of 0.19 eV. By axis, it is first reached at 2.85 eV across c and 3.02 eV along c. In between, the strongest absorption falls back to 0.83 per μm, at 2.94 eV.", "Up to 10 eV, the mean ε₂, smoothed by 0.1 eV, has peaks of 1.0 at 3.3 eV, 3.9 at 6.8 eV and 4.7 at 8.2 eV.", "Sunlight (AM1.5G) offers 3.1 mA/cm² above the band gap of 2.79 eV, of which a film 500 nm thick on a mirror, with no reflection at its front, absorbs 2.3. With only the radiative loss of a perfect absorber with that gap, a film's efficiency would be 5.3%.", "The remaining notes are on the crystal's structure and ground state.", "The magnetic order is undecided, since the lowest states are too close to rank with confidence. The spins lie 7.1 Å or more apart and hardly couple, so they would be paramagnetic at all but the lowest temperatures.", "The gap depends on the order: in r²SCAN+U and on the same k-points, another state, with opposed spins and no net moment, has a gap that is 0.05 eV wider."]}, "run_times": {"this_property": ["HSE06 single point with band energies, 2 runs (9 atoms, 3×3×3 k-mesh, bands at 6 k-points, spin-polarised): 2.4 to 3.6 min each on 16 vCPUs (Intel Xeon).", "PBEsol+U single point, 2 runs (9 atoms, 2×2×2 k-mesh, spin-polarised): 10 to 15 s each on 4 vCPUs (Intel Xeon).", "PBEsol+U search for the lowest filling of the orbitals (9 atoms, 2×2×2 k-mesh, spin-polarised, light settings): 35 s on 4 vCPUs (Intel Xeon).", "r²SCAN+U single point with independent-particle optics, 2 runs (9 atoms, 200 k-points, spin-polarised): 34 s (1 k-point for the optics, 30 empty bands) and 6.5 min (62 empty bands, k·p interpolation between the k-points) on 16 vCPUs (Intel Xeon).", "Together these used 3.5 vCPU-hours."]}}